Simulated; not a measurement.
{"formula": "MnPt4Cu", "space_group": "P2_1/m", "property": "orbital make-up of the electronic states", "method": {"name": "r²SCAN, with Löwdin's projections of the states", "program": "our DFT code", "known_error": "In our tests on 61 crystals, our DFT code and VASP agreed within 0.05 eV on a centre and 1 point on a share nine times in ten, but another choice of orbitals often changes a share by 10 to 60% of itself, and typically moves a centre by 0.1 eV, or by 0.3 for an early metal's d and 0.7 for a metal's p."}, "notes": ["Our DFT code projects the states on free atoms' orbitals, made orthogonal by Löwdin's method, and our own script averages over energy, so counts and shares are approximate.", "A shell's centre is the mean energy of the middle 80% of its filled states, over all its element's atoms, and its marks are the means around their 10% and 90% points. Its count includes its share of the bonds, so a formally empty shell has one too.", "Energies are from the Fermi level, and states are counted down to −12 eV. A shell may have gaps between its marks, so its centre is a mean and needn't be a level. Weight in a distant band can pull a mark far out, and the centre too.", "Densities of states are of both spins, and are converged to about 5%, except beside narrow peaks and in dips. Those at the Fermi level are averaged over about 0.1 eV, so beside a steep edge they take in its tail.", "The rest of the states lies in shells that aren't named, such as most elements' outer s, or in no orbital, as between the atoms. Most metals' empty p shells aren't projected on, so their neighbours' counts and shares take in part of that weight.", "These states are calculated without spin–orbit coupling, which would split Pt 5d.", "The remaining notes are on the crystal's structure and ground state.", "r²SCAN can give a metal moments that are too large, or that the real one lacks, and can choose the wrong order."], "caution": "The crystal's structure or ground state is in some doubt; see the notes after the results.", "values": {"filled_shells": {"Mn 3d": {"electrons_per_atom": 5.5, "centre_eV": -2.98, "lower_mark_eV": -5.2, "upper_mark_eV": -1.0}, "Pt 5d": {"electrons_per_atom": 9.0, "centre_eV": -3.38, "lower_mark_eV": -5.9, "upper_mark_eV": -0.8}, "Cu 3d": {"electrons_per_atom": 9.7, "centre_eV": -2.4, "lower_mark_eV": -4.2, "upper_mark_eV": -1.1}}, "states_at_the_fermi_level_per_eV_per_atom": 0.62, "mean_states_per_eV_per_atom_in_ranges_from_the_fermi_level": {"−1.5 to 0 eV": 1.2, "−0.3 to 0 eV": 0.76, "0 to 0.3 eV": 0.55, "0 to 1.5 eV": 0.39}, "shares_at_the_fermi_level_percent": {"Pt 5d": 73, "Mn 3d": 6, "Cu 3d": 5, "the rest": 16}, "states_at_the_fermi_level_per_eV_per_atom_of_its_element": {"Mn 3d": 0.22, "Pt 5d": 0.68, "Cu 3d": 0.19}}, "structure": {"cell": {"a": 4.712, "b": 5.518, "c": 6.715, "beta": 90.99}, "sites": [["Mn", "2e", 0.1716, 0.25, 0.335], ["Pt", "2a", 0, 0, 0], ["Pt", "2e", 0.5009, 0.25, 0.9971], ["Pt", "4f", 0.3232, 0.0004, 0.6593], ["Cu", "2e", 0.8284, 0.25, 0.6644]], "relaxed_in": "r²SCAN", "starting_structure": "a calculated one from the Alexandria database"}, "ground_state": {"method": "r²SCAN", "program": "our DFT code", "energy_above_hull_meV_per_atom": 43, "magnetic_order": "antiferromagnetic"}, "notes_on_the_results": {"notes": ["Within 1.5 eV of the Fermi level the density of states, per eV and atom and averaged over about 0.1 eV, is highest (1.54) at −1.20 eV. Within 1.5 eV of the Fermi level it is lowest (0.27) at +1.35 eV.", "The remaining notes are on the crystal's structure and ground state.", "A non-collinear magnetic order, of which none was calculated, is likely to be lower."]}, "run_times": {"this_property": ["Our DFT code, r²SCAN single point with density of states (24 atoms, 175 k-points, 972-point k-mesh for the density of states, spin-polarised): 4.6 min on 16 vCPUs (Intel Xeon)."]}}